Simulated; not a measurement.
{"formula": "CsKTe5", "space_group": "Cm", "property": "band gap", "method": {"name": "HSE06, without phonons or spin–orbit coupling, but for the values that name the coupling", "program": "dft", "known_error": "In our tests on 27 semiconductors to which it gave under 1 eV, HSE06 missed the measured gap by 0.2 eV on average."}, "notes": ["HSE06's band edges were sought on its k-mesh, at points where the ground state's bands lie at or near their edges, and where its own levels pointed to a narrower gap. So a place that symmetry doesn't fix is usually taken from those bands, and is only rough.", "The change that spin–orbit coupling makes to the gap is from HSE06 made self-consistent with it.", "In our tests on 16 gaps under 4 eV, HSE06 with the coupling was 0.2 eV narrower than measured on average, and it can be 1 eV narrower in an ionic crystal.", "Coordinates of k are in the reciprocal axes of the conventional cell."], "structure": {"cell": {"a": 11.777, "b": 9.157, "c": 5.759, "beta": 117.2}, "sites": [["Cs", "2a", 0, 0, 0], ["K", "2a", 0.3658, 0, 0.7135], ["Te", "2a", 0.6833, 0, 0.358], ["Te", "4b", 0.092, 0.2643, 0.6028], ["Te", "4b", 0.2776, 0.2567, 0.1234]], "relaxed_in": "r²SCAN+rVV10", "starting_structure": "a calculated one from the Open Quantum Materials Database"}, "values": {"band_gap_eV": 0.88, "gap_type": "indirect", "valence_top_at": "Γ", "conduction_bottom_at": "near k = (0.91, 0.42, −0.45)", "least_direct_gap_eV": 1.14, "least_direct_gap_at": "Γ", "band_gap_with_spin_orbit_eV": 0.78, "least_direct_gap_with_spin_orbit_eV": 1.07}, "ground_state": {"method": "r²SCAN+rVV10", "program": "dft", "energy_above_hull_meV_per_atom": 12, "band_gap_eV": 0.53, "band_gap_with_spin_orbit_eV": 0.46, "magnetic_order": "none"}, "run_times": {"this_property": ["HSE06 single point with band energies, 2 runs (7 atoms): 13 s (18 k-points, bands at 1 k-point) and 32 s (75 k-points, bands at 9 k-points) on 16 vCPUs (Intel Xeon).", "HSE06+SOC single point with band energies (7 atoms, 18 k-points, bands at 1 k-point): 44 s on 16 vCPUs (AMD EPYC).", "Together these used 24 vCPU-minutes."]}}